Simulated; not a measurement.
{"formula": "K3La2YSe6", "space_group": "C2/m", "property": "relaxed structure and formation energy", "method": {"name": "r²SCAN+rVV10", "program": "dft"}, "notes": ["A learned potential took the relaxation's first steps, and DFT finished it. No distortion of lower symmetry was looked for, except any that an order of spins or orbitals brings, so the crystal may be unstable against one.", "The hull is built from a list of measured and predicted phases of these elements, in the same method. Most of those were relaxed by a learned potential and then loosely by DFT, which in a few left the potential's cell as it was.", "In our tests the cohesive energies of 22 transition metals missed by 0.4 eV per atom on average, and a compound carries its elements' errors in proportion.", "A label such as K1 counts that element's sites, in the structure's order.", "The formation energy is relative to bcc K, double hcp La, hcp Y (ferromagnetic in r²SCAN+rVV10, unlike the real metal; the moments lower that metal by about 40 meV per Y atom) and trigonal Se.", "Our list of phases has no other structure of this formula, so none was compared.", "The gap in r²SCAN+rVV10 is typically 20 to 30% too narrow, by our tests."], "values": {"formation_energy_eV_per_atom": -2.078, "energy_above_hull_meV_per_atom": 6, "cohesive_energy_eV_per_atom": 4.73, "band_gap_eV": 2.49, "gap_is_direct": false, "least_direct_gap_eV": 2.75, "density_g_per_cm3": 4.31, "volume_Å3_per_atom": 30.73, "magnetic_order": "none", "dimensions_of_bonding": 3, "is_polar": false, "nearest_neighbours_Å": {"Y–Se": 2.9, "La–Se": 3.01, "K–Se": 3.28}, "neighbours": {"K1": "6 Se (4 at 3.28 and 2 at 3.38 Å) [KSe₆ octahedron, angles 79 to 101°]", "K2": "6 Se (2 at 3.28, 2 at 3.29 and 2 at 3.36 Å) [KSe₆ octahedron, angles 79 to 99°]", "La": "6 Se at 3.01 Å [LaSe₆ octahedron, angles 84 to 94°]", "Y": "6 Se at 2.90 Å [YSe₆ octahedron]", "Se1": "1 Y at 2.90 Å, 2 La at 3.01 Å and 3 K (2 at 3.29 and 1 at 3.38 Å)", "Se2": "1 Y at 2.90 Å, 2 La at 3.01 Å and 3 K (2 at 3.28 and 1 at 3.36 Å)"}, "lowest_mixture_of_other_formulas": [{"formula": "KLaSe2", "space_group": "R-3m", "share_of_atoms": 0.667, "formation_energy_eV_per_atom": -2.097, "structure_is_by_analogy": true}, {"formula": "KYSe2", "space_group": "R-3m", "share_of_atoms": 0.333, "formation_energy_eV_per_atom": -2.06, "structure_is_by_analogy": true}], "energy_above_that_mixture_meV_per_atom": 6}, "structure": {"cell": {"a": 7.512, "b": 13.01, "c": 7.953, "beta": 108.38}, "sites": [["K", "2a", 0, 0, 0], ["K", "4g", 0, 0.3315, 0], ["La", "4h", 0, 0.1665, 0.5], ["Y", "2d", 0, 0.5, 0.5], ["Se", "4i", 0.2495, 0, 0.7131], ["Se", "8j", 0.2319, 0.3391, 0.713]], "relaxed_in": "r²SCAN+rVV10", "before_relaxation": {"source": "a calculated one from the Alexandria database", "space_group": "C2/m", "cell": {"a": 7.565, "b": 13.105, "c": 8.091, "beta": 108.19}, "sites": [["K", "2a", 0, 0, 0], ["K", "4g", 0, 0.3323, 0], ["La", "4h", 0, 0.1665, 0.5], ["Y", "2d", 0, 0.5, 0.5], ["Se", "4i", 0.2475, 0, 0.7093], ["Se", "8j", 0.2311, 0.3387, 0.7095]]}}, "notes_on_the_results": {"notes": ["Through its 6 Se, La shares edges with 3 La and 3 Y. Through its 6 Se, Y shares edges with 6 La. That count leaves out K.", "No moments survive from a start with parallel spins.", "The band gap is indirect, from Γ to the zone-boundary point k = (0, 1, 0). The least direct gap lies at the zone-boundary point k = (0.5, 0.5, −0.5). Here k is in the reciprocal axes of the conventional cell."], "on_the_method": {"known_error": "On compounds with a large volume per atom in our tests, it missed measured formation enthalpies by 0.06 eV per atom and volumes by 1.7% on average. Its competing phases and elements may have used any of our builds. Put on one zero, their energies agreed within 0.13 meV per atom in nine of ten, but about one magnetic run in fifty ended in another state."}}, "run_times": {"relaxation_and_ground_state": ["The learned potential PET-MAD, first guess at the structure, which DFT may not use (12 atoms): 14 s on 4 vCPUs (AMD EPYC).", "r²SCAN+rVV10 single point (12 atoms, 3×3×3 k-mesh, spin-polarised): 19 s on 4 vCPUs (AMD EPYC).", "r²SCAN+rVV10 single point (12 atoms, 5×5×5 k-mesh): 8 s on 16 vCPUs (Intel Xeon).", "r²SCAN+rVV10 relaxation (12 atoms, 3×3×3 k-mesh, 5 steps): 9 s on 16 vCPUs (Intel Xeon).", "r²SCAN+rVV10 single point with band energies, 2 runs (12 atoms, 3×3×3 k-mesh): 10 s (bands at 69 k-points) and 10 s (bands at 47 k-points) on 16 vCPUs (Intel Xeon).", "r²SCAN+rVV10 single point with band energies (12 atoms, 3×3×3 k-mesh, bands at 15 k-points): 14 s on 4 vCPUs (AMD EPYC).", "Together these used 13 vCPU-minutes."]}}